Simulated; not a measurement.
{"formula": "Na3Li4Sn2", "space_group": "P-3m1", "property": "optical response and colour of a metal", "method": {"name": "r²SCAN", "program": "dft", "known_error": "In our tests on 21 metals, its reflectance near 633 nm missed the measured one by 4 percentage points in the median, but by 19 to 28 in copper, TiN and AuAl₂, and in an earlier test by 38 in VN."}, "notes": ["The spectrum is that of independent particles, without local fields or spin–orbit coupling. The free electrons' damping isn't calculated, but taken as 0.1 eV. The transitions between bands are smeared by 0.1 eV, and their lifetimes, which would smooth peaks and dips, are left out.", "A reflectance is a flat surface's at normal incidence, and the colour is that of its mirror reflection in daylight. They and ε are means over polarisations. The film is free-standing and has that mean ε, and the sunlight is AM1.5G. The sphere is far smaller than the wavelength, and a value for a range is a mean over photon energy. The dip is the lowest clear local minimum from 390 to 750 nm, and its place is only rough.", "The lowest plasmon is taken as the first energy at which ε₁ rises through zero with an ε₂ under 2, or under 5 if that zero is sharp. The strongest peak of energy loss can lie far higher."], "structure": {"cell": {"a": 4.901, "c": 9.482}, "sites": [["Na", "1a", 0, 0, 0], ["Na", "2d", "1/3", "2/3", 0.4187], ["Li", "2c", 0, 0, 0.2914], ["Li", "2d", "1/3", "2/3", 0.1044], ["Sn", "2d", "1/3", "2/3", 0.7769]], "relaxed_in": "r²SCAN", "starting_structure": "a calculated one from the Alexandria database"}, "values": {"unscreened_plasma_energy_of_free_electrons_eV": 2.93, "least_unscreened_plasma_energy_over_polarisations_eV": 1.24, "polarisation_of_plasmon_and_onset": "across c", "lowest_plasmon_eV": 1.07, "interband_onset_eV": null, "width_of_clear_window_above_plasmon_eV": 0.0, "reflectance_percent": {"450 nm": 35, "550 nm": 27, "633 nm": 43, "650 nm": 45}, "permittivity_at_633_nm": {"ε1": -2.0, "ε2": 9.1}, "dip_in_reflectance": {"wavelength_nm": 530, "reflectance_percent": 25}, "interband_ε2": {"0.5 eV": 18, "0.75 eV": 5.4, "1 eV": 2.8, "1.25 eV": 10, "1.5 eV": 27, "2 eV": 8.1, "3 eV": 13, "5 eV": 3.6}, "plasmonic_quality_−ε1/ε2_at_633_nm": 0.22, "colour_CIELAB": {"L*": 62, "a*": 16, "b*": -6, "C*": 17}, "sunlight_absorbed_by_an_opaque_piece_percent": 54, "daylight_through_a_10_nm_film_percent": 55, "width_of_hyperbolic_range_eV": 0.23, "absorption_of_a_small_sphere_in_water_um2_per_um3": {"400 to 700 nm": 18, "700 to 1350 nm": 8.6}, "mean_interband_ε2_from_800_to_2500_nm": 11}, "ground_state": {"method": "r²SCAN", "program": "dft", "energy_above_hull_meV_per_atom": 18, "magnetic_order": "none"}, "notes_on_the_results": {"notes": ["The free electrons' plasma energy is 2.93 eV (3.5 across c and 1.2 along c). The plasmon is given for light polarised across c, where the crystal conducts best. With the transitions between bands, the lowest plasmon lies at 1.07 eV, where that polarisation's ε₁ rises through zero and ε₂, with the free electrons' part, is 4.7. With such a loss a zero counts only if its width is under a fifth of its energy, and this one's width is 0.20 eV, which depends on the assumed damping. By axis, the lowest plasmons are: 1.07 eV across c and none under 8 eV (a zero at 0.18 eV is too damped) along c.", "Up to 8 eV, the mean ε₂ of the transitions between bands has local peaks of 30 at 1.4 eV and 16 at 3.2 eV. For light polarised across c, the ε₂ of the transitions between bands is already over 1 at 0.3 eV, the lowest energy that is looked at, so no onset is given. It is over 1 at the plasmon, so no clear window, in which it would stay under 1, opens there.", "At 633 nm, by axis, ε is −0.86 + 5.3i across c and −4.3 + 17i along c. Depending on the polarisation, it reflects 36% across c and 56% along c, a contrast of 20 points.", "Between 0.5 and 5 eV, a small sphere of it in water absorbs with its most prominent peak at 1.97 eV, where its cross-section for each volume is 25 μm² per μm³ and ε is −0.70 + 5.2i for the polarisation that absorbs most. By 5 eV that cross-section has risen further, to 144. The sphere's plasmon needs ε₁ near −3.5 and a small ε₂.", "From 0.72 eV to 0.95 eV the crystal is hyperbolic: ε₁ is negative for one polarisation and positive for another, and in both larger in size than ε₂. The loss matters least at 0.76 eV, where ε is −18 + 8.6i across c and 7.9 + 3.7i along c. Its lower end is set by the positive ε₁, and just beyond it ε is 5.6 + 5.9i along c. Its upper end is set by the negative ε₁, and just beyond it ε is −5.2 + 5.3i across c."]}, "run_times": {"this_property": ["r²SCAN single point with independent-particle optics (9 atoms, 375 k-points, 90 bands, k·p interpolation between the k-points): 26 s on 4 vCPUs (AMD EPYC)."]}}